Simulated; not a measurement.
{"material": "amorphous Si₅₃Al₂₄B₁₈Zr₅ oxynitride with 22% N", "nominal_atomic_percent": {"Al": 9.19, "B": 6.89, "N": 13.58, "O": 48.14, "Si": 20.29, "Zr": 1.91}, "how_its_cells_were_made": "The learned potential PET-MAD-S 1.6 cooled 6 melts of about 101 atoms (starting temperature 4000 to 4300 K) at 110 to 120 K/ps, with its pressure corrected to DFT's, to 45% of their starting temperature, and then to 300 K in a few ps. VASP, in r²SCAN+rVV10 without spin, then relaxed each glass's atoms and volume at 0 K. Springs kept the hot anions from pairing. So fast a quench leaves more disorder than a real glass has, and the composition may really crystallise or unmix.", "cell": "Number 1 of 6. One cell's values scatter about the glass's.", "atoms_in_the_cell": {"Al": 9, "B": 7, "N": 14, "O": 49, "Si": 21, "Zr": 2}, "structure": {"method": "A learned potential's quench, last relaxed in r²SCAN+rVV10 by our DFT code.", "cubic_cell_side_angstrom": 10.818, "positions_angstrom": {"Al": [[1.06, 2.18, 9.46], [6.09, 8.59, 1.89], [6.32, 2.36, 1.62], [9.54, 3.42, 8.49], [1.56, 9.03, 5.46], [7.59, 0.31, 3.15], [7.2, 10.65, 0.13], [2.21, 0.92, 5.0], [5.95, 4.72, 10.38]], "B": [[7.91, 4.07, 1.4], [9.75, 6.84, 4.8], [0.63, 4.26, 7.03], [0.89, 9.94, 0.93], [0.39, 6.78, 6.68], [1.59, 10.47, 9.4], [9.32, 2.94, 10.79]], "N": [[7.0, 7.04, 2.31], [2.0, 0.82, 8.75], [0.67, 10.61, 10.51], [0.24, 5.94, 1.19], [9.27, 7.17, 10.73], [6.5, 4.3, 1.47], [9.39, 4.24, 10.18], [1.21, 8.5, 0.78], [7.06, 1.05, 9.57], [0.95, 3.79, 5.69], [0.64, 3.52, 8.25], [5.13, 2.54, 0.05], [6.5, 8.84, 10.76], [10.11, 1.96, 10.17]], "O": [[2.11, 9.22, 9.1], [7.21, 4.84, 3.97], [7.77, 7.8, 8.52], [7.59, 9.38, 2.55], [2.28, 3.23, 10.33], [1.24, 7.79, 6.61], [0.25, 9.76, 4.53], [4.93, 9.26, 2.94], [6.44, 3.73, 8.84], [8.8, 5.0, 1.74], [6.86, 3.4, 6.05], [3.25, 0.31, 3.77], [5.2, 7.69, 8.49], [0.64, 1.52, 4.24], [3.01, 2.05, 6.07], [0.74, 10.6, 2.1], [9.31, 10.6, 8.73], [9.81, 8.2, 2.27], [2.19, 5.73, 2.98], [6.41, 5.82, 7.15], [4.81, 10.15, 5.67], [4.14, 4.85, 10.26], [9.97, 6.75, 6.13], [2.94, 8.58, 4.52], [9.29, 0.63, 3.18], [6.56, 8.33, 6.24], [1.98, 6.65, 9.68], [4.73, 1.92, 8.14], [3.46, 4.0, 4.48], [8.69, 4.64, 7.57], [3.18, 4.49, 7.15], [6.98, 2.28, 3.45], [8.71, 2.07, 7.68], [4.67, 10.16, 9.03], [0.34, 3.83, 3.03], [4.81, 5.7, 3.02], [10.62, 6.22, 3.94], [8.9, 10.45, 0.45], [8.29, 2.78, 0.98], [6.59, 0.63, 1.62], [2.14, 10.5, 6.24], [3.51, 3.7, 1.87], [0.75, 5.62, 7.38], [6.81, 6.17, 10.27], [8.65, 7.53, 4.41], [9.2, 3.16, 4.71], [7.04, 10.7, 7.23], [3.86, 8.23, 10.73], [7.17, 10.59, 4.71]], "Si": [[5.8, 2.14, 9.32], [7.68, 7.51, 10.12], [7.14, 4.38, 7.34], [0.61, 5.43, 2.77], [6.52, 7.39, 7.55], [7.56, 3.36, 4.57], [9.6, 5.52, 0.38], [3.48, 4.81, 3.09], [8.05, 0.7, 8.2], [10.73, 0.07, 3.46], [3.99, 9.73, 4.15], [5.04, 8.76, 9.71], [6.41, 5.54, 2.74], [9.89, 0.25, 10.19], [8.32, 7.96, 2.89], [2.28, 8.1, 10.3], [10.6, 7.6, 1.0], [2.72, 3.63, 5.86], [6.45, 9.94, 5.93], [10.8, 3.1, 4.44], [3.72, 3.47, 0.28]], "Zr": [[3.61, 0.35, 7.62], [2.3, 4.92, 8.88]]}}, "density": {"method": "The volume that VASP's r²SCAN+rVV10 gave after the learned potential's quench.", "known_error": "It was 4% from the measured density (root mean square) in 45 oxide glasses and dense films.", "g_per_cm3": 2.72}, "thermal_conductivity": {"method": "Calculated by the harmonic theory of Allen and Feldman, in r²SCAN+rVV10 without spin, by our plane-wave PAW DFT code. That relaxed the cell's atoms again at its volume, to 0.003 eV/Å, and found its force constants by perturbation theory, at 500 eV and Γ. They were interpolated to 4×4×4 wavevectors, with the long-ranged forces of the Born charges. A mode's diffusivity sums its couplings to the others by the heat flux, and we gave that sum's delta function a Gaussian's standard deviation of 1.6 meV, which is four spacings of the lower half of the modes. The modes have Bose–Einstein statistics, and the structure is frozen at every temperature. Anharmonicity, the long free paths of sound waves, any electrons' heat and a film's interfaces are left out.", "known_error": "It usually reads low, and it failed its check on films. For about 55 bulk oxide glasses at room temperature, it gave a median 0.8 of the measured value, and 0.65 to 1.1 for eight in ten. About a quarter of those were measured as diffusivities, which we multiplied by our own heat capacities. For 19 oxide and nitride films the median was 0.8 too, but that range was 0.5 to 1.6, and it predicted the changes between one laboratory's films no better than assuming none. In–Zn and In–Ga–Zn oxides read 0.45 to 0.75, and no oxide of Hf or Zr could be checked. Other temperatures are nearly unchecked, and the cold values can be much lower still, as Si₃N₄'s was at 100 K.", "at_300_k_w_per_m_k": 0.901, "along_x_y_and_z_at_300_k_w_per_m_k": [0.914, 0.918, 0.87], "by_temperature_w_per_m_k": {"100 K": 0.398, "150 K": 0.583, "200 K": 0.721, "250 K": 0.823, "300 K": 0.901, "400 K": 1.01, "500 K": 1.07, "600 K": 1.11}}, "dielectric_response": {"method": "Perturbation theory in r²SCAN+rVV10 by our DFT code, on a shifted 2×2×2 mesh, with the ions' part from the harmonic modes at Γ. One soft mode can dominate that part in a cell.", "known_error": "These weren't themselves checked against measurements. In 356 oxide cells both constants were a median 2% above those of a method in VASP, whose static constant erred by about 25% against measured oxides. That one was 1.6 to 1.8 times too high for five of nine films with much La or Zr, and only 0.4 to 0.6 of the four highest measured constants, those of Nb₂O₅, SrTa₂O₆, LaLuO₃ and a bismuth borate.", "electronic_dielectric_constant": 2.78, "static_dielectric_constant": 6.05, "mean_born_charges_e": {"Al": 2.74, "B": 2.09, "N": -2.11, "O": -1.77, "Si": 3.26, "Zr": 4.39}}, "run_times": ["r²SCAN+rVV10 relaxation, perturbation theory with a field and Allen–Feldman sums in our DFT code (102 atoms): 451 s on 16 vCPUs (AMD EPYC)."]}